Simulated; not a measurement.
{"material": "amorphous Si₃N₄ on InAlAs₂", "family": "amorphous insulators on silicon, germanium and other cubic channels", "design": {"channel": "InAlAs2", "host": "Si", "guest": "Si", "share": 0.5, "nitrogen": 1}, "what": "one periodic stack of amorphous Si₃N₄ and InAlAs₂(001), with two interfaces", "formula": "Al24In24As40N116Si81", "method": "A stack is periodic, with two abrupt interfaces on InAlAs₂(001), and has no native oxide, interlayer, hydrogen or fixed charge. Both of the channel's faces end in Al and In. The insulator has just enough extra anions to take the electrons of the faces' cut bonds. The channel is an unstrained, ordered cell of eight atoms, and not a random alloy. The insulator was melted and quenched between the faces by the learned potential PET-MAD, with every mass set to 25 u, under restraints that keep the channel whole, its back bonds free of anions, the anions apart and the film unpolarised. Then r²SCAN relaxed it for up to about eight steps at one k-point, with the channel's inner planes held, and lined up the two sides by the potentials at their atoms. The insulator's edges are medians over 4 cells of the glass alone, which PET-MAD quenched and r²SCAN relaxed. They are from PBE0 with 1/ε∞ of exact exchange, in one snapshot of PET-MAD's zero-point and 300 K vibrations. The channel's edges are HSE06's at r²SCAN's lattice, with the valence edge raised as spin–orbit coupling raises r²SCAN's. The code is our DFT code, but for the channel's lattice and spin–orbit shift and the glass's ε∞, which are VASP's.", "check_against_measurements": {"summary": "This method failed its check, against internal photoemission from one group on 12 channels and photoemission from seven groups on silicon. Between channels, a change in the insulator's conduction edge over the channel's valence edge was 0.68 eV off (root mean square), where 0.5 was allowed and predicting no change gives 0.70. A change of insulator was 0.69 eV off for electrons, against 0.64, and 0.87 for holes, against 0.92. Without silica, both were about twice as far off as predicting no change. Against internal photoemission, the conduction edges of insulators other than silica lay 0.5 eV too low on silicon, on average, and 0.5 eV too high on germanium. Barriers for holes were 0.7 eV too high on average, and Al₂O₃'s and HfO₂'s on silicon 0.9 to 2.3 eV too high. Nine of the alloy channels weren't compared, SiGe among them. The channel's gap, which the barrier for electrons subtracts, is unchecked, as are the density, the permittivity and the bonds.", "properties": {}}, "caveats": ["The potential feels no long-range field, and it sets where the ions near the interface end up, and so the interface's dipole. Melting eight pairs again in r²SCAN moved their mean barriers by up to 0.7 eV, and the standard errors leave that out.", "A stack has a gap if r²SCAN gives it over 0.3 eV at its one k-point. The others are averaged in, and the mean is unsound if they are the majority.", "By our own rule, a cell is partly crystallised if its cations' strongest Bragg peak is over half a perfect crystal's. Glassy ones have 0.15 to 0.4 of it, and some lie between.", "The hybrid's gaps of these glasses can miss those of real films by about 2 eV either way. Silica's is 9.9 eV against a measured 8.9 (Afanas'ev and Stesmans, 2000)."], "this_stack": {"electron_barrier_ev": null, "hole_barrier_ev": null, "r2scan_gap_at_one_k_point_ev": 0.02}, "mean_of_all_stacks": {"electron_barrier_ev": null, "hole_barrier_ev": null, "percent_with_a_gap": 30.0}, "partly_crystallised": false, "strongest_bragg_peak_of_the_cations": 0.153, "mean_atom_of_the_channel_faces": {"bonds_to_insulator_anions": 1.75, "bonds_to_insulator_cations": 0.188, "bonds_along_the_face": 0.0, "share_with_under_four_bonds": 0.188}, "largest_force_left_ev_angstrom": 0.088, "quench_ps": 13.8, "structure_from_learned_potential": {"lattice_angstrom": [[11.771, 0.0, 0.0], [0.0, 11.771, 0.0], [0.0, 0.0, 33.35]], "sites_fractional": [["Al", 0.0237, 0.0409, 0.446], ["In", 0.2635, 0.2318, 0.4437], ["Al", 0.9619, 0.4636, 0.4389], ["In", 0.3075, 0.7996, 0.4538], ["Al", 0.5288, 0.9943, 0.4394], ["In", 0.739, 0.2196, 0.4406], ["Al", 0.4988, 0.4869, 0.4347], ["In", 0.7732, 0.7441, 0.4244], ["As", 0.1256, 0.3715, 0.4017], ["As", 0.3964, 0.1132, 0.3968], ["As", 0.1215, 0.872, 0.4082], ["As", 0.3842, 0.6326, 0.4022], ["As", 0.6121, 0.3588, 0.3951], ["As", 0.8928, 0.1198, 0.3957], ["As", 0.6251, 0.8697, 0.3901], ["As", 0.8998, 0.6048, 0.3883], ["Al", 0.0066, 0.2536, 0.3548], ["In", 0.246, 0.9958, 0.3558], ["Al", 0.0112, 0.7529, 0.3543], ["In", 0.249, 0.5008, 0.3554], ["Al", 0.4934, 0.2429, 0.3515], ["In", 0.7571, 0.0035, 0.3505], ["Al", 0.4983, 0.746, 0.3522], ["In", 0.7427, 0.4906, 0.351], ["As", 0.1142, 0.125, 0.3088], ["As", 0.3858, 0.375, 0.3088], ["As", 0.1142, 0.625, 0.3088], ["As", 0.3858, 0.875, 0.3088], ["As", 0.6142, 0.125, 0.3088], ["As", 0.8858, 0.375, 0.3088], ["As", 0.6142, 0.625, 0.3088], ["As", 0.8858, 0.875, 0.3088], ["Al", 0.0, 0.0, 0.2647], ["In", 0.25, 0.25, 0.2647], ["Al", 0.0, 0.5, 0.2647], ["In", 0.25, 0.75, 0.2647], ["Al", 0.5, 0.0, 0.2647], ["In", 0.75, 0.25, 0.2647], ["Al", 0.5, 0.5, 0.2647], ["In", 0.75, 0.75, 0.2647], ["As", 0.1142, 0.375, 0.2206], ["As", 0.3858, 0.125, 0.2206], ["As", 0.1142, 0.875, 0.2206], ["As", 0.3858, 0.625, 0.2206], ["As", 0.6142, 0.375, 0.2206], ["As", 0.8858, 0.125, 0.2206], ["As", 0.6142, 0.875, 0.2206], ["As", 0.8858, 0.625, 0.2206], ["Al", 0.0, 0.25, 0.1765], ["In", 0.25, 0.0, 0.1765], ["Al", 0.0, 0.75, 0.1765], ["In", 0.25, 0.5, 0.1765], ["Al", 0.5, 0.25, 0.1765], ["In", 0.75, 0.0, 0.1765], ["Al", 0.5, 0.75, 0.1765], ["In", 0.75, 0.5, 0.1765], ["As", 0.1142, 0.125, 0.1324], ["As", 0.3858, 0.375, 0.1324], ["As", 0.1142, 0.625, 0.1324], ["As", 0.3858, 0.875, 0.1324], ["As", 0.6142, 0.125, 0.1324], ["As", 0.8858, 0.375, 0.1324], ["As", 0.6142, 0.625, 0.1324], ["As", 0.8858, 0.875, 0.1324], ["Al", 0.9943, 0.0076, 0.0882], ["In", 0.2359, 0.2628, 0.0871], ["Al", 0.9865, 0.5108, 0.084], ["In", 0.2472, 0.7462, 0.0877], ["Al", 0.5, 0.0041, 0.0935], ["In", 0.748, 0.253, 0.0815], ["Al", 0.497, 0.498, 0.0884], ["In", 0.7541, 0.75, 0.0878], ["As", 0.0963, 0.3814, 0.0388], ["As", 0.3894, 0.1304, 0.0543], ["As", 0.1028, 0.8743, 0.0454], ["As", 0.3736, 0.6121, 0.044], ["As", 0.5969, 0.3826, 0.0387], ["As", 0.8995, 0.1276, 0.0386], ["As", 0.6244, 0.9019, 0.0496], ["As", 0.8792, 0.6408, 0.0358], ["Al", 0.0091, 0.2568, 0.9834], ["In", 0.2595, 0.9956, 0.016], ["Al", 0.998, 0.7908, 0.9871], ["In", 0.2531, 0.4553, 0.9907], ["Al", 0.4578, 0.2508, 0.9984], ["In", 0.782, 0.979, 0.9964], ["Al", 0.5188, 0.7479, 0.0229], ["In", 0.6954, 0.5568, 0.9963], ["Si", 0.8373, 0.0404, 0.7875], ["N", 0.7232, 0.519, 0.7029], ["Si", 0.2925, 0.2558, 0.5481], ["N", 0.471, 0.8718, 0.4681], ["N", 0.5467, 0.7362, 0.894], ["N", 0.1414, 0.4548, 0.7264], ["N", 0.5984, 0.7124, 0.9798], ["N", 0.378, 0.0371, 0.6547], ["N", 0.3803, 0.5635, 0.8633], ["Si", 0.051, 0.1511, 0.9038], ["N", 0.5137, 0.4492, 0.628], ["N", 0.9809, 0.6399, 0.6015], ["N", 0.4888, 0.5585, 0.9366], ["N", 0.5765, 0.1581, 0.6227], ["N", 0.7518, 0.3002, 0.7383], ["N", 0.9841, 0.8871, 0.8782], ["N", 0.722, 0.4782, 0.79], ["Si", 0.1021, 0.9983, 0.6711], ["Si", 0.8956, 0.1414, 0.5355], ["Si", 0.8835, 0.9334, 0.9125], ["N", 0.5099, 0.6878, 0.8095], ["Si", 0.1847, 0.5751, 0.7551], ["Si", 0.6756, 0.8245, 0.6505], ["Si", 0.8786, 0.3187, 0.8619], ["Si", 0.129, 0.0951, 0.5135], ["N", 0.7618, 0.5461, 0.6173], ["N", 0.4715, 0.3778, 0.904], ["N", 0.8653, 0.349, 0.4524], ["N", 0.1146, 0.2577, 0.7976], ["N", 0.7518, 0.1435, 0.5303], ["N", 0.5506, 0.2599, 0.5391], ["N", 0.1465, 0.1151, 0.4646], ["N", 0.3068, 0.5709, 0.7824], ["Si", 0.7044, 0.2336, 0.6341], ["N", 0.1174, 0.1944, 0.9471], ["N", 0.3596, 0.1599, 0.5814], ["Si", 0.8211, 0.1766, 0.9283], ["Si", 0.8718, 0.3947, 0.5008], ["N", 0.3229, 0.1903, 0.8993], ["Si", 0.0769, 0.7774, 0.8698], ["N", 0.589, 0.0333, 0.698], ["Si", 0.253, 0.8637, 0.5536], ["Si", 0.2644, 0.6609, 0.6128], ["N", 0.7368, 0.6921, 0.7496], ["Si", 0.0477, 0.7509, 0.5777], ["N", 0.535, 0.3526, 0.7083], ["N", 0.5842, 0.8742, 0.761], ["Si", 0.122, 0.7726, 0.7003], ["N", 0.8243, 0.0846, 0.7391], ["N", 0.2584, 0.549, 0.9344], ["Si", 0.4632, 0.2353, 0.9071], ["N", 0.9637, 0.1327, 0.5818], ["Si", 0.4604, 0.7156, 0.6849], ["Si", 0.8519, 0.432, 0.9335], ["Si", 0.6705, 0.3797, 0.7066], ["N", 0.8795, 0.2883, 0.8104], ["N", 0.8052, 0.7795, 0.6319], ["N", 0.1898, 0.2818, 0.675], ["Si", 0.5584, 0.8055, 0.5003], ["Si", 0.655, 0.4517, 0.6028], ["N", 0.3308, 0.9534, 0.8806], ["Si", 0.4527, 0.5921, 0.7731], ["Si", 0.5906, 0.0866, 0.9309], ["Si", 0.0314, 0.6103, 0.9338], ["N", 0.7156, 0.3163, 0.5907], ["N", 0.5655, 0.1513, 0.8825], ["N", 0.7512, 0.9073, 0.8864], ["N", 0.3559, 0.9271, 0.5831], ["N", 0.9868, 0.8902, 0.5764], ["N", 0.3528, 0.6696, 0.6549], ["Si", 0.8434, 0.2138, 0.7129], ["N", 0.5499, 0.0303, 0.5513], ["Si", 0.465, 0.4206, 0.6747], ["N", 0.9512, 0.5173, 0.9552], ["Si", 0.7582, 0.3355, 0.7868], ["N", 0.5072, 0.1835, 0.9535], ["N", 0.9314, 0.2839, 0.5296], ["N", 0.928, 0.5082, 0.7503], ["Si", 0.8347, 0.6632, 0.5988], ["N", 0.8863, 0.2935, 0.9507], ["N", 0.8923, 0.8739, 0.9596], ["N", 0.2065, 0.6671, 0.7159], ["N", 0.316, 0.2866, 0.9791], ["Si", 0.0149, 0.0109, 0.6042], ["Si", 0.2791, 0.0865, 0.8674], ["N", 0.5074, 0.4576, 0.4881], ["N", 0.6811, 0.8856, 0.5099], ["Si", 0.3974, 0.7085, 0.5475], ["N", 0.6483, 0.3019, 0.8201], ["Si", 0.1229, 0.358, 0.8359], ["N", 0.379, 0.015, 0.7385], ["N", 0.2173, 0.7517, 0.8844], ["N", 0.3349, 0.4588, 0.6893], ["Si", 0.6547, 0.0365, 0.5132], ["N", 0.9483, 0.522, 0.4935], ["N", 0.3033, 0.0308, 0.9576], ["Si", 0.0177, 0.5587, 0.7872], ["Si", 0.2573, 0.5754, 0.6779], ["N", 0.482, 0.466, 0.7981], ["Si", 0.6222, 0.5203, 0.5139], ["Si", 0.7283, 0.8349, 0.7529], ["N", 0.1724, 0.5683, 0.6364], ["N", 0.5169, 0.7849, 0.5512], ["N", 0.368, 0.7822, 0.9467], ["N", 0.0061, 0.6529, 0.8858], ["Si", 0.6095, 0.4436, 0.8214], ["Si", 0.0899, 0.2124, 0.6974], ["Si", 0.2611, 0.2508, 0.7926], ["Si", 0.3803, 0.4991, 0.9097], ["Si", 0.3425, 0.0047, 0.7861], ["N", 0.9852, 0.768, 0.6972], ["N", 0.0458, 0.3926, 0.595], ["N", 0.7108, 0.4629, 0.9415], ["N", 0.8709, 0.4519, 0.8804], ["N", 0.9698, 0.2865, 0.7112], ["Si", 0.5076, 0.9438, 0.7265], ["N", 0.1562, 0.0358, 0.6223], ["N", 0.0203, 0.2643, 0.867], ["N", 0.7771, 0.239, 0.8843], ["Si", 0.2998, 0.0487, 0.6101], ["N", 0.0538, 0.4814, 0.8304], ["Si", 0.0244, 0.9009, 0.527], ["Si", 0.6939, 0.2828, 0.5418], ["N", 0.3663, 0.385, 0.5575], ["N", 0.6269, 0.0866, 0.4662], ["Si", 0.2657, 0.1792, 0.9485], ["N", 0.2687, 0.3616, 0.8317], ["Si", 0.3502, 0.4794, 0.8217], ["N", 0.0391, 0.7497, 0.5245], ["Si", 0.8128, 0.5797, 0.7727], ["Si", 0.9968, 0.2004, 0.8151], ["Si", 0.7516, 0.7577, 0.5119], ["Si", 0.0309, 0.2762, 0.5693], ["N", 0.6345, 0.6675, 0.4948], ["N", 0.7628, 0.889, 0.6963], ["N", 0.7995, 0.8979, 0.7918], ["N", 0.1376, 0.8631, 0.8285], ["Si", 0.8973, 0.8441, 0.6682], ["N", 0.3125, 0.2855, 0.7499], ["N", 0.9262, 0.0803, 0.9142], ["Si", 0.6738, 0.1902, 0.8514], ["N", 0.1639, 0.9572, 0.5302], ["N", 0.4302, 0.849, 0.6988], ["Si", 0.2451, 0.7007, 0.9329], ["Si", 0.6041, 0.869, 0.8911], ["Si", 0.5047, 0.9124, 0.5778], ["N", 0.735, 0.0815, 0.8229], ["N", 0.8592, 0.7554, 0.478], ["Si", 0.7376, 0.0375, 0.6997], ["Si", 0.0399, 0.5092, 0.6224], ["Si", 0.2504, 0.3537, 0.7124], ["N", 0.9024, 0.6262, 0.8121], ["Si", 0.2726, 0.8512, 0.8501], ["N", 0.578, 0.9144, 0.6252], ["N", 0.3632, 0.6061, 0.5788], ["Si", 0.9309, 0.6597, 0.5087], ["N", 0.7335, 0.3561, 0.6607], ["Si", 0.4497, 0.345, 0.5151], ["Si", 0.4438, 0.4821, 0.5831], ["N", 0.5859, 0.8975, 0.8406], ["N", 0.9526, 0.4906, 0.6666], ["N", 0.5774, 0.5114, 0.5627], ["Si", 0.5076, 0.1577, 0.5736], ["N", 0.1331, 0.0732, 0.871], ["N", 0.9714, 0.9603, 0.6509], ["N", 0.6134, 0.5239, 0.8646], ["N", 0.5008, 0.6255, 0.7262], ["Si", 0.5916, 0.4717, 0.9134], ["Si", 0.9436, 0.5543, 0.855], ["N", 0.9744, 0.0342, 0.5054], ["N", 0.1108, 0.7116, 0.9574], ["N", 0.1949, 0.8905, 0.6873], ["N", 0.7234, 0.0897, 0.9496], ["Si", 0.0525, 0.9753, 0.844], ["N", 0.73, 0.4108, 0.5161], ["N", 0.8189, 0.6817, 0.5481], ["N", 0.0887, 0.0802, 0.7104], ["N", 0.1895, 0.7685, 0.5898], ["Si", 0.5147, 0.6322, 0.858], ["Si", 0.7224, 0.9412, 0.836], ["Si", 0.3799, 0.9319, 0.9299], ["Si", 0.5111, 0.8313, 0.8046], ["Si", 0.8074, 0.4842, 0.6609], ["Si", 0.9985, 0.4362, 0.7126], ["N", 0.3666, 0.8747, 0.8069], ["N", 0.1528, 0.2116, 0.5459], ["N", 0.3001, 0.7652, 0.5183], ["N", 0.9707, 0.0587, 0.8109], ["N", 0.3048, 0.1141, 0.815], ["Si", 0.3271, 0.9479, 0.6927], ["N", 0.3462, 0.2571, 0.4987], ["Si", 0.646, 0.6349, 0.713], ["N", 0.5314, 0.9495, 0.9272], ["Si", 0.5288, 0.0423, 0.6505], ["Si", 0.503, 0.7011, 0.9422], ["N", 0.6042, 0.7164, 0.672], ["N", 0.7794, 0.148, 0.6693]]}, "structure_after_r2scan": {"lattice_angstrom": [[11.771, 0.0, 0.0], [0.0, 11.771, 0.0], [0.0, 0.0, 33.35]], "sites_fractional": [["Al", 0.0238, 0.0417, 0.4467], ["In", 0.2637, 0.2322, 0.4443], ["Al", 0.9618, 0.4656, 0.4397], ["In", 0.3064, 0.8, 0.4546], ["Al", 0.5291, 0.9931, 0.4395], ["In", 0.7365, 0.2211, 0.4424], ["Al", 0.4983, 0.4892, 0.4357], ["In", 0.7695, 0.7402, 0.4248], ["As", 0.1253, 0.3711, 0.4024], ["As", 0.3968, 0.1143, 0.397], ["As", 0.1216, 0.8721, 0.4088], ["As", 0.3843, 0.6337, 0.4025], ["As", 0.6115, 0.36, 0.3962], ["As", 0.8926, 0.1218, 0.3968], ["As", 0.6261, 0.8687, 0.3902], ["As", 0.8997, 0.6044, 0.3884], ["Al", 0.0064, 0.2541, 0.355], ["In", 0.2459, 0.9966, 0.3562], ["Al", 0.0109, 0.7539, 0.3546], ["In", 0.2493, 0.5009, 0.3557], ["Al", 0.4943, 0.2441, 0.3517], ["In", 0.7573, 0.0045, 0.351], ["Al", 0.4986, 0.7462, 0.3522], ["In", 0.7418, 0.4905, 0.3513], ["As", 0.1142, 0.125, 0.3088], ["As", 0.3858, 0.375, 0.3088], ["As", 0.1142, 0.625, 0.3088], ["As", 0.3858, 0.875, 0.3088], ["As", 0.6142, 0.125, 0.3088], ["As", 0.8858, 0.375, 0.3088], ["As", 0.6142, 0.625, 0.3088], ["As", 0.8858, 0.875, 0.3088], ["Al", 0.0, 0.0, 0.2647], ["In", 0.25, 0.25, 0.2647], ["Al", 0.0, 0.5, 0.2647], ["In", 0.25, 0.75, 0.2647], ["Al", 0.5, 0.0, 0.2647], ["In", 0.75, 0.25, 0.2647], ["Al", 0.5, 0.5, 0.2647], ["In", 0.75, 0.75, 0.2647], ["As", 0.1142, 0.375, 0.2206], ["As", 0.3858, 0.125, 0.2206], ["As", 0.1142, 0.875, 0.2206], ["As", 0.3858, 0.625, 0.2206], ["As", 0.6142, 0.375, 0.2206], ["As", 0.8858, 0.125, 0.2206], ["As", 0.6142, 0.875, 0.2206], ["As", 0.8858, 0.625, 0.2206], ["Al", 0.0, 0.25, 0.1765], ["In", 0.25, 0.0, 0.1765], ["Al", 0.0, 0.75, 0.1765], ["In", 0.25, 0.5, 0.1765], ["Al", 0.5, 0.25, 0.1765], ["In", 0.75, 0.0, 0.1765], ["Al", 0.5, 0.75, 0.1765], ["In", 0.75, 0.5, 0.1765], ["As", 0.1142, 0.125, 0.1324], ["As", 0.3858, 0.375, 0.1324], ["As", 0.1142, 0.625, 0.1324], ["As", 0.3858, 0.875, 0.1324], ["As", 0.6142, 0.125, 0.1324], ["As", 0.8858, 0.375, 0.1324], ["As", 0.6142, 0.625, 0.1324], ["As", 0.8858, 0.875, 0.1324], ["Al", 0.9933, 0.0089, 0.0879], ["In", 0.2333, 0.2649, 0.0877], ["Al", 0.9849, 0.5119, 0.0838], ["In", 0.2464, 0.7477, 0.0881], ["Al", 0.4987, 0.0051, 0.0932], ["In", 0.7454, 0.2556, 0.0821], ["Al", 0.4959, 0.4995, 0.088], ["In", 0.7517, 0.7519, 0.0878], ["As", 0.0938, 0.3807, 0.0388], ["As", 0.3868, 0.1331, 0.0546], ["As", 0.1001, 0.8732, 0.0456], ["As", 0.3704, 0.6131, 0.0437], ["As", 0.596, 0.3825, 0.0383], ["As", 0.8964, 0.1319, 0.0389], ["As", 0.6228, 0.9029, 0.0488], ["As", 0.8768, 0.6425, 0.0354], ["Al", 0.0055, 0.2578, 0.983], ["In", 0.2561, 0.997, 0.0167], ["Al", 0.9945, 0.7933, 0.9872], ["In", 0.2515, 0.4581, 0.9915], ["Al", 0.4532, 0.2514, 0.9983], ["In", 0.7789, 0.9817, 0.9964], ["Al", 0.5138, 0.7504, 0.0225], ["In", 0.6917, 0.5602, 0.9963], ["Si", 0.8333, 0.0419, 0.7881], ["N", 0.72, 0.5208, 0.703], ["Si", 0.2914, 0.2575, 0.5487], ["N", 0.4697, 0.8719, 0.4679], ["N", 0.5416, 0.7376, 0.894], ["N", 0.1358, 0.4549, 0.7281], ["N", 0.5947, 0.7137, 0.9798], ["N", 0.3762, 0.0387, 0.655], ["N", 0.3756, 0.5644, 0.8636], ["Si", 0.0469, 0.1518, 0.9038], ["N", 0.5104, 0.4501, 0.6294], ["N", 0.9791, 0.6399, 0.6016], ["N", 0.4846, 0.5603, 0.9365], ["N", 0.5744, 0.1582, 0.6226], ["N", 0.7488, 0.3025, 0.7382], ["N", 0.979, 0.8871, 0.8783], ["N", 0.7175, 0.4792, 0.7901], ["Si", 0.1006, 0.9999, 0.6715], ["Si", 0.8948, 0.1428, 0.5357], ["Si", 0.8792, 0.9348, 0.9126], ["N", 0.5061, 0.6885, 0.8097], ["Si", 0.1794, 0.5776, 0.7559], ["Si", 0.6741, 0.8261, 0.6509], ["Si", 0.8744, 0.3201, 0.8623], ["Si", 0.1297, 0.0955, 0.5139], ["N", 0.7601, 0.5479, 0.6176], ["N", 0.4666, 0.3789, 0.9051], ["N", 0.865, 0.3499, 0.4532], ["N", 0.1106, 0.2587, 0.7971], ["N", 0.7514, 0.1444, 0.5299], ["N", 0.55, 0.259, 0.5389], ["N", 0.1473, 0.115, 0.4649], ["N", 0.3026, 0.5705, 0.7822], ["Si", 0.7008, 0.2344, 0.6342], ["N", 0.1131, 0.1964, 0.9469], ["N", 0.3579, 0.1596, 0.5812], ["Si", 0.8169, 0.1781, 0.9282], ["Si", 0.8714, 0.3965, 0.5018], ["N", 0.3182, 0.1917, 0.8994], ["Si", 0.0727, 0.7776, 0.8705], ["N", 0.5869, 0.0349, 0.6984], ["Si", 0.253, 0.8638, 0.5542], ["Si", 0.2629, 0.6622, 0.613], ["N", 0.7333, 0.6938, 0.7502], ["Si", 0.0464, 0.7521, 0.5784], ["N", 0.5311, 0.3561, 0.7101], ["N", 0.5804, 0.8746, 0.7615], ["Si", 0.1188, 0.7745, 0.7006], ["N", 0.8212, 0.0862, 0.7393], ["N", 0.2538, 0.5494, 0.9348], ["Si", 0.4583, 0.2363, 0.9073], ["N", 0.9634, 0.1339, 0.5817], ["Si", 0.4591, 0.7174, 0.6852], ["Si", 0.8477, 0.4332, 0.9343], ["Si", 0.6664, 0.3823, 0.7071], ["N", 0.8755, 0.2896, 0.8106], ["N", 0.8039, 0.782, 0.6319], ["N", 0.19, 0.2786, 0.678], ["Si", 0.5561, 0.8071, 0.5009], ["Si", 0.6535, 0.45, 0.6051], ["N", 0.3268, 0.9544, 0.8808], ["Si", 0.4487, 0.5934, 0.7736], ["Si", 0.5861, 0.0871, 0.931], ["Si", 0.0275, 0.6113, 0.9347], ["N", 0.7148, 0.3159, 0.5909], ["N", 0.5609, 0.1531, 0.8827], ["N", 0.7462, 0.9096, 0.8868], ["N", 0.3545, 0.9288, 0.5837], ["N", 0.9868, 0.8922, 0.5771], ["N", 0.3511, 0.671, 0.6552], ["Si", 0.8392, 0.2153, 0.7134], ["N", 0.5495, 0.0297, 0.5517], ["Si", 0.4614, 0.4222, 0.6761], ["N", 0.9463, 0.5189, 0.956], ["Si", 0.7542, 0.3365, 0.787], ["N", 0.5023, 0.1836, 0.9535], ["N", 0.931, 0.2859, 0.5304], ["N", 0.9239, 0.5114, 0.7509], ["Si", 0.8329, 0.6647, 0.5991], ["N", 0.8828, 0.2945, 0.9505], ["N", 0.8888, 0.876, 0.9598], ["N", 0.2019, 0.6677, 0.7164], ["N", 0.3115, 0.2882, 0.9791], ["Si", 0.0139, 0.0127, 0.605], ["Si", 0.2744, 0.0868, 0.868], ["N", 0.5062, 0.4593, 0.4889], ["N", 0.6799, 0.8857, 0.51], ["Si", 0.3965, 0.7052, 0.5469], ["N", 0.6441, 0.3026, 0.82], ["Si", 0.1181, 0.3591, 0.8357], ["N", 0.3759, 0.0152, 0.7389], ["N", 0.2131, 0.7519, 0.8848], ["N", 0.3303, 0.4605, 0.6902], ["Si", 0.6535, 0.0367, 0.5135], ["N", 0.9473, 0.5234, 0.4937], ["N", 0.2983, 0.0324, 0.9578], ["Si", 0.0132, 0.5614, 0.7881], ["Si", 0.2557, 0.5789, 0.6783], ["N", 0.4774, 0.4672, 0.7985], ["Si", 0.6204, 0.5209, 0.5152], ["Si", 0.7238, 0.8361, 0.754], ["N", 0.1704, 0.5701, 0.6369], ["N", 0.5129, 0.786, 0.5514], ["N", 0.3635, 0.7833, 0.947], ["N", 0.0032, 0.653, 0.8864], ["Si", 0.6055, 0.4443, 0.8216], ["Si", 0.0845, 0.2131, 0.6997], ["Si", 0.2573, 0.2504, 0.7939], ["Si", 0.3757, 0.5006, 0.9101], ["Si", 0.3386, 0.0053, 0.7865], ["N", 0.9824, 0.7692, 0.6966], ["N", 0.0464, 0.3914, 0.5969], ["N", 0.7065, 0.4644, 0.9419], ["N", 0.8673, 0.4527, 0.8812], ["N", 0.966, 0.2884, 0.7114], ["Si", 0.5052, 0.9453, 0.7271], ["N", 0.1546, 0.0386, 0.6231], ["N", 0.0164, 0.2655, 0.8667], ["N", 0.7729, 0.2397, 0.8842], ["Si", 0.2987, 0.0496, 0.6104], ["N", 0.0497, 0.4828, 0.8307], ["Si", 0.0253, 0.9025, 0.5279], ["Si", 0.6928, 0.2836, 0.5421], ["N", 0.3662, 0.3849, 0.5586], ["N", 0.6274, 0.0854, 0.4661], ["Si", 0.261, 0.1806, 0.9486], ["N", 0.2645, 0.3626, 0.8316], ["Si", 0.3458, 0.4813, 0.8222], ["N", 0.0377, 0.7521, 0.5249], ["Si", 0.8083, 0.5815, 0.7737], ["Si", 0.9929, 0.2016, 0.8154], ["Si", 0.7498, 0.7575, 0.512], ["Si", 0.0304, 0.2759, 0.57], ["N", 0.6313, 0.6681, 0.4956], ["N", 0.7604, 0.8908, 0.6962], ["N", 0.7956, 0.8997, 0.7922], ["N", 0.1332, 0.8633, 0.8292], ["Si", 0.8944, 0.8473, 0.6684], ["N", 0.3102, 0.2853, 0.7506], ["N", 0.9219, 0.0814, 0.914], ["Si", 0.6694, 0.1911, 0.8516], ["N", 0.1643, 0.958, 0.5305], ["N", 0.4285, 0.8507, 0.6986], ["Si", 0.2406, 0.7013, 0.9332], ["Si", 0.5994, 0.8703, 0.8914], ["Si", 0.5025, 0.912, 0.5784], ["N", 0.7299, 0.0824, 0.8229], ["N", 0.8567, 0.7537, 0.478], ["Si", 0.7348, 0.0391, 0.7001], ["Si", 0.0377, 0.5113, 0.6234], ["Si", 0.2471, 0.359, 0.7145], ["N", 0.8977, 0.6265, 0.813], ["Si", 0.2685, 0.8515, 0.8507], ["N", 0.5764, 0.9157, 0.6256], ["N", 0.3614, 0.6063, 0.5794], ["Si", 0.9301, 0.6617, 0.5093], ["N", 0.7247, 0.3599, 0.66], ["Si", 0.4493, 0.3467, 0.516], ["Si", 0.4425, 0.4833, 0.5845], ["N", 0.5817, 0.8982, 0.8408], ["N", 0.9496, 0.491, 0.6671], ["N", 0.5762, 0.5091, 0.564], ["Si", 0.506, 0.1576, 0.5736], ["N", 0.1285, 0.0735, 0.871], ["N", 0.9692, 0.964, 0.6517], ["N", 0.6084, 0.524, 0.8648], ["N", 0.4978, 0.6274, 0.7266], ["Si", 0.5871, 0.4729, 0.9138], ["Si", 0.9397, 0.5552, 0.8561], ["N", 0.9754, 0.0357, 0.5057], ["N", 0.1067, 0.7128, 0.958], ["N", 0.1925, 0.8919, 0.6876], ["N", 0.7188, 0.0915, 0.9495], ["Si", 0.0477, 0.9756, 0.8443], ["N", 0.7292, 0.4119, 0.5163], ["N", 0.8186, 0.6834, 0.5483], ["N", 0.0879, 0.0807, 0.7115], ["N", 0.1879, 0.7696, 0.5903], ["Si", 0.51, 0.6331, 0.8584], ["Si", 0.7177, 0.9423, 0.8364], ["Si", 0.3752, 0.933, 0.9303], ["Si", 0.5064, 0.832, 0.805], ["Si", 0.8041, 0.4866, 0.6614], ["Si", 0.9933, 0.4386, 0.7136], ["N", 0.362, 0.875, 0.807], ["N", 0.1517, 0.2136, 0.546], ["N", 0.2985, 0.7645, 0.5187], ["N", 0.9665, 0.0602, 0.8112], ["N", 0.3009, 0.115, 0.8154], ["Si", 0.3253, 0.9492, 0.693], ["N", 0.344, 0.2615, 0.4992], ["Si", 0.6432, 0.6367, 0.7136], ["N", 0.5266, 0.9504, 0.9273], ["Si", 0.5267, 0.043, 0.651], ["Si", 0.4985, 0.7028, 0.9423], ["N", 0.6027, 0.7179, 0.6724], ["N", 0.7762, 0.1507, 0.6697]]}, "definitions": "The barrier for holes is the channel's valence edge less the insulator's, and that for electrons is the insulator's conduction edge less the channel's. By our own rule, the glass's valence edge passes over one filled level for every 20 anions, which in oxides usually puts it 0.2 to 0.7 eV under the highest, and with nitrogen can put it further. Its conduction edge passes over up to as many empty levels that are spread over fewer than ten atoms.", "notes_on_the_results": {"why_null": "Most of this design's stacks have no gap, so charge can cross their interfaces and pin the line-up. The mean barriers are left null, as are those of each stack with no gap."}, "run_times": ["r²SCAN and HSE06 on the channel's crystal in our DFT code (8 atoms): 322 s on 16 vCPUs (Intel Xeon).", "melt, quench and vibrations of the glass with PET-MAD, 6 runs (133 atoms): 1,193 to 2,616 s each on 4 vCPUs (AMD EPYC, Intel Xeon).", "r²SCAN relaxation of the glass in our DFT code, 4 runs (133 atoms): 79 to 290 s each on 16 vCPUs (AMD EPYC, Intel Xeon).", "levels of the glass in our DFT code, once with HSE06 and twice with dielectric-dependent PBE0, 4 runs (133 atoms): 159 to 554 s each on 16 vCPUs (AMD EPYC).", "r²SCAN relaxation of the glass in our DFT code, with no result, 2 runs: 426 to 489 s each on 16 vCPUs (AMD EPYC, Intel Xeon).", "melt and quench of the insulator on the channel with PET-MAD, 10 runs (285 atoms): 745 to 1,672 s each on 16 vCPUs (AMD EPYC, Intel Xeon).", "r²SCAN relaxation of the stack in our DFT code, 10 runs (285 atoms): 226 to 497 s each on 16 vCPUs (AMD EPYC, Intel Xeon)."]}